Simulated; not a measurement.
{"formula": "Rb6Si10O23", "space_group": "Amm2", "property": "vacancy", "of": {"defect": "Si vacancy", "site": ["Si", "8f", 0.1906, 0.1955, 0.9734], "charge": 0}, "method": {"name": "r²SCAN supercell, relaxed in a fixed cell", "program": "dft", "known_error": "In 25 pure metals the vacancy's energy was 0.3 eV from the measured one on average and up to 1.1 eV off, and five vacancies other than O's in compounds with a gap were 0.2 to 1.1 eV too low; no alloy or metallic compound was checked, and of magnetic compounds only two oxides, whose O vacancies were 0.3 and 0.9 eV too high."}, "notes": ["It is in a supercell of 117 atoms that repeats every 12.3 Å.", "In the compound the chemical potential of Si is at most its element's, and wherever it is lower, the vacancy costs less by as much.", "Only the neutral defect was calculated, though in a crystal with a gap a charged one may cost less.", "An element's sites are numbered in the order in which the structure lists them.", "The remaining notes are on the crystal's structure and ground state.", "The gap in r²SCAN is typically 20 to 30% too narrow, by our tests."], "caution": "Some of these results are doubtful; see the notes after them.", "values": {"formation_energy_with_its_atom_put_in_its_element_eV": 12.56, "element_as": "Si (space group Fd-3m)", "change_of_net_moment_muB": 0.0}, "structure": {"cell": {"a": 8.06, "b": 16.308, "c": 9.344}, "sites": [["Rb", "2a", 0, 0, 0], ["Rb", "2b", 0.5, 0, 0.0076], ["Rb", "4d", 0, 0.1215, 0.6356], ["Rb", "4e", 0.5, 0.1189, 0.6487], ["Si", "4c", 0.1997, 0, 0.3559], ["Si", "8f", 0.1906, 0.1955, 0.9734], ["Si", "8f", 0.3119, 0.1731, 0.2745], ["O", "2a", 0, 0, 0.3256], ["O", "4c", 0.2481, 0, 0.5184], ["O", "4d", 0, 0.1872, 0.0346], ["O", "4e", 0.5, 0.1854, 0.3337], ["O", "8f", 0.1906, 0.2147, 0.3906], ["O", "8f", 0.2493, 0.1208, 0.881], ["O", "8f", 0.2705, 0.077, 0.2582], ["O", "8f", 0.2999, 0.2159, 0.1191]], "relaxed_in": "r²SCAN", "starting_structure": "a measured one from the Crystallography Open Database"}, "ground_state": {"method": "r²SCAN", "program": "dft", "energy_above_hull_meV_per_atom": 0, "magnetic_order": "none"}, "notes_on_the_results": {"notes": ["Those differ slightly, which adds to the error of any difference between the runs, and can by itself fail a check.", "Of the sites that DFT relaxed, the cheapest is Si2. With no atom moved, it would take 18.42 eV in a run without spin, and perhaps far less with spin.", "Relaxing moves the nearest atoms: 4 O by between 0.49 Å inwards and 0.29 Å outwards. That counts only the distance from the site, and the whole move is up to 1.71 Å. The distances that shorten by 0.4 Å or more, to under 3.6 Å, are 1 O–Rb from 3.15 to 2.72 Å, 1 O–Rb from 3.59 to 2.94 Å, 2 O–O from 2.71 to 1.44 Å, 1 O–Si from 3.85 to 2.59 Å, 1 O–Si from 3.54 to 2.66 Å, 1 O–O from 4.45 to 2.84 Å and 2 more, which may include new bonds.", "The crystal's gap in r²SCAN is 5.13 eV, and the vacancy leaves 4.0 electrons in it, about 0.9 eV above the valence band, and 2.0 empty states in it, about 4.1 eV above the valence band. Further filled levels lie up to about 0.1 eV above the valence band.", "A learned potential (PET-OMat) gave DFT its first guesses. It also pushed the atoms around this vacancy to look for other minima, and the lowest that it reached in that way led DFT to the form that counts. Such a search can miss a still lower one. From the undistorted crystal, DFT reached the same energy. 19 further starting structures for DFT, on two of the sites, had a new bond or two between the vacancy's anions, or one anion moved into the empty site. Those gave no clearly lower form. Also relaxed: Si1 from a pushed guess, 0.03 eV higher (its largest move is O's 1.87 Å, its shortest new contact is O–O at 1.42 Å and its highest filled level lies about 0.8 eV above the valence band); Si1 from a starting structure with bonded anions, 0.13 eV higher (its largest move is O's 1.47 Å, its shortest new contact is O–O at 1.42 Å and its highest filled level lies about 0.8 eV above the valence band); Si1 from the undistorted crystal, 0.43 eV higher (its largest move is O's 1.95 Å, its shortest new contact is O–O at 1.44 Å and its highest filled level lies about 1.4 eV above the valence band); Si1 from a starting structure with an anion in the empty site, 0.45 eV higher; Si2 from a starting structure with an anion in the empty site, 0.46 eV higher; Si2 from a starting structure with an anion in the empty site, 0.55 eV higher; Si2 from a starting structure with bonded anions, 0.59 eV higher; Si1 from a starting structure with bonded anions, 0.62 eV higher; Si2 from a starting structure with bonded anions, 0.66 eV higher; Si1 from a starting structure with bonded anions, 0.70 eV higher; Si1 from a starting structure with bonded anions, 0.89 eV higher; Si2 from a starting structure with bonded anions, 1.26 eV higher; and 1 more. A further site was relaxed only with that potential, which can't rule out Si3."]}, "run_times": {"this_property": ["The learned potential PET-OMat, relaxations of a supercell with a vacancy (116 atoms, 3 defect positions): 12 min on 16 vCPUs (AMD EPYC).", "r²SCAN relaxation in a fixed cell, 29 runs (4 k-points): from 41 s (117 atoms, 7 steps) to 6.7 min (116 atoms, spin-polarised, 31 steps) on 16 vCPUs, summing to 53 min.", "r²SCAN single point, 57 runs: from 19 s (116 atoms, 4 k-points) to 66 s (116 atoms, 4 k-points, spin-polarised) on 16 vCPUs, summing to 39 min.", "r²SCAN single point (39 atoms, 12 k-points): 18 s on 4 vCPUs (AMD EPYC).", "r²SCAN single point (116 atoms, 4 k-points, spin-polarised): 9.4 min on 32 vCPUs (AMD EPYC).", "r²SCAN single point (116 atoms, 4 k-points, spin-polarised): 3.0 min on 16 vCPUs (AMD EPYC).", "Together these used 34 vCPU-hours.", "Its runs, timed or not, include those on the perfect crystal, but not any shared ones behind its element's energy."]}}